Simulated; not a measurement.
{"formula": "Y2TiCo2", "space_group": "Immm", "property": "magnetic ordering temperature, exchange couplings and magnons", "method": {"name": "r²SCAN linear response, with a classical Monte Carlo", "program": "The DFT code and UppASD 6.0.2"}, "notes": ["The spins are turned slightly, with all the electrons free to relax, and the energy is mapped on E = −Σ J e·e over pairs of unit vectors, so a positive J favours parallel spins.", "The model leaves out anisotropy, which can hold a collinear order against a small gain.", "The Curie–Weiss temperature is much rougher than an ordering temperature, and can have the wrong sign where couplings compete.", "A coupling's neighbours are the number of such pairs that an atom of its first site has, on average.", "The remaining notes are on the crystal's structure and ground state.", "r²SCAN puts the magnetic metals Cr, Fe and Co too low in energy beside many of their compounds, so one that has been made can seem unstable, most of all where that element is among its competing phases.", "r²SCAN can give a metal moments that are too large, or that the real one lacks, and can choose the wrong order."], "caution": "Some of these results are doubtful; see the notes after them.", "structure": {"cell": {"a": 3.831, "b": 5.532, "c": 9.127}, "sites": [["Y", "4i", 0, 0, 0.2981], ["Ti", "2b", 0, 0.5, 0.5], ["Co", "4g", 0, 0.2837, 0]], "relaxed_in": "r²SCAN", "starting_structure": "a calculated one from the Alexandria database"}, "values": {"neel_temperature_K": null, "mean_field_temperature_K": null, "curie_weiss_temperature_K": 344, "model_keeps_the_order": false, "magnon_bandwidth_meV": null, "mean_spins_by_hirshfeld_partitioning_μB": {"Co": 0.84}, "chief_couplings": [{"pair": "Co–Co", "distance_Å": 2.39, "neighbours": 1, "spins": "parallel", "J_meV": 38.8}, {"pair": "Co–Co", "distance_Å": 3.14, "neighbours": 1, "spins": "parallel", "J_meV": 24.9}, {"pair": "Co–Co", "distance_Å": 3.83, "neighbours": 2, "spins": "parallel", "J_meV": 5.9}, {"pair": "Co–Co", "distance_Å": 4.52, "neighbours": 2, "spins": "parallel", "J_meV": 1.2}, {"pair": "Co–Co", "distance_Å": 4.96, "neighbours": 4, "spins": "opposed", "J_meV": -1.4}, {"pair": "Co–Co", "distance_Å": 4.96, "neighbours": 2, "spins": "parallel", "J_meV": 0.5}, {"pair": "Co–Co", "distance_Å": 5.53, "neighbours": 2, "spins": "parallel", "J_meV": 5.9}, {"pair": "Co–Co", "distance_Å": 8.67, "neighbours": 1, "spins": "parallel", "J_meV": 2.4}]}, "ground_state": {"method": "r²SCAN", "program": "dft", "energy_above_hull_meV_per_atom": 129, "magnetic_order": "antiferromagnetic", "kind_of_order_is_decided_in_this_method": false}, "notes_on_the_results": {"notes": ["In this calculation it is a metal. The moment on Ti (1.21 μB) counts as induced, and not as a spin. Induced moments are by Hirshfeld's partitioning. The spins of Co are given the atoms' own moments, by Hirshfeld's partitioning, since the DFT code's figure for the moment that turns with each is much smaller, or of the other sign. The magnons depend on that choice, and are rough.", "All of one atom's couplings add up to: Co +91.3 meV. In such a sum each counts as positive where it favours this order. The model fades them out between 12 and 24 Å, and each sum is of the faded ones, though the chief couplings are given whole. In the model, parallel spins lie 1.2 meV per spin above this order, with the structure held.", "Cooled in UppASD, the model ends in a spiral or canted state, 2.0 meV per spin below this order. That gain is 4.1% of the cooled state's energy. In that state the Co–Co pairs at 3.83 Å that are parallel in this order have a mean cosine of +0.62, and the Co–Co pairs at 8.28 Å that are parallel in this order have a mean cosine of −0.22.", "In a classical Monte Carlo (UppASD) the cooled state orders at 202 K, against 367 K in mean field. Since that state isn't the collinear order that was calculated, neither of its temperatures is given as a value. Couplings from small turns may not hold so far from the calculated order, so they suggest only that turning some spins would lower it. Moments this small change their size as they turn, which the model leaves out, so the temperatures may be wrong by a factor of two or more.", "The response is on a k-mesh of 650 points, with a smearing of 0.1 eV.", "A metal's distant couplings converge slowly. In our test on 142 metals of up to 16 atoms, by the force theorem, a k-mesh 1.5 times as fine, with the couplings faded out by 36 Å, changed the mean-field temperature by a median 1%. It changed those stiffnesses and magnon speeds that we would give as values by a median 3%, and one in ten by over 14%, and it reversed the order's stability against small turns in 9 of the metals.", "The remaining notes are on the crystal's structure and ground state.", "The magnetic order is undecided, since the lowest states are too close to rank with confidence."]}, "run_times": {"this_property": ["r²SCAN single point (10 atoms, 105 k-points, spin-polarised, light settings): 13 s on 4 vCPUs (AMD EPYC).", "r²SCAN single point with exchange couplings (10 atoms, 650 k-points, spin-polarised): 28 min on 16 vCPUs (Intel Xeon).", "UppASD, classical Heisenberg Monte Carlo temperature scan with the model's ground state (4 spins and 2,400 couplings per cell, supercells of some thousands of spins): 7.2 min on 4 vCPUs (AMD EPYC).", "Together these used 8.0 vCPU-hours."]}}